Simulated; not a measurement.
{"formula": "Sc4GaSiC2", "space_group": "P-6m2", "property": "plasma frequency and Fermi velocity", "method": {"name": "r²SCAN", "program": "The DFT code and BoltzTraP2 26.3.1", "known_error": "In our tests on 28 metals, its plasma frequencies missed the measured ones by 13% in the median and were mostly too high, most of all in the magnets Fe and FeSn, at 1.7 and 2.6 times the measured."}, "notes": ["BoltzTraP2 interpolated the bands from 1960 irreducible k-points. The sums over the Fermi surface are at 300 K, without spin–orbit coupling. The plasma frequency is Drude's, unscreened. All electrons are taken to have one mean free path λ, which isn't calculated. Correlations that make electrons heavier are left out."], "values": {"plasma_frequency_eV": 4.41, "rms_fermi_velocity_1e5_m_per_s": 6.55, "resistivity_times_mean_free_path_1e-16_ohm_m2": 21.4, "lowest_plasma_frequency_eV": 0.33, "highest_plasma_frequency_eV": 5.4, "resistivity_times_mean_free_path_along_best_axis_1e-16_ohm_m2": 14.3, "resistivity_times_mean_free_path_along_worst_axis_1e-16_ohm_m2": null}, "structure": {"cell": {"a": 3.296, "c": 14.293}, "sites": [["Sc", "2g", 0, 0, 0.3423], ["Sc", "2h", "1/3", "2/3", 0.1691], ["Ga", "1a", 0, 0, 0], ["Si", "1d", "1/3", "2/3", 0.5], ["C", "2i", "2/3", "1/3", 0.256]], "relaxed_in": "r²SCAN", "starting_structure": "a calculated one from the Open Quantum Materials Database"}, "ground_state": {"method": "r²SCAN", "program": "dft", "energy_above_hull_meV_per_atom": 94, "magnetic_order": "none"}, "notes_on_the_results": {"notes": ["The plasma frequency is 5.40 eV in the ab plane and 0.33 along c, with a root mean square of 4.41. On their own k-mesh, these sums have 0.29 states per eV and atom at the Fermi level.", "The resistivity times λ is 14.3 × 10⁻¹⁶ Ω m² in the ab plane and 2400 along c, with a harmonic mean of 21.4. A product of over 999 isn't given as a value, since it is only rough, and the k-mesh's noise can make it far too low."]}, "run_times": {"this_property": ["r²SCAN single point with band energies, 2 runs (8 atoms, 432 k-points): 23 s (bands at 72 k-points) and 35 s (bands at 132 k-points) on 4 vCPUs (Intel Xeon).", "r²SCAN single point with band energies, 7 runs (8 atoms, 432 k-points): from 10 s (bands at 320 k-points) to 38 s (bands at 1,960 k-points) on 16 vCPUs, summing to 2.0 min.", "BoltzTraP2, band interpolation and Boltzmann transport, 5 runs (8 atoms, 5 bands): from 8 s (72 irreducible k-points) to 43 s (1,960 irreducible k-points) on 4 vCPUs (AMD EPYC), summing to 82 s.", "Together these used 42 vCPU-minutes."]}}